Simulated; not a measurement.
{"formula": "Zn5In2S8", "space_group": "I-4m2", "property": "quasiparticle band gap", "method": {"name": "G₀W₀ from r²SCAN, without phonons or spin–orbit coupling, but for the values that name the coupling", "program": "dft", "known_error": "In our tests on 16 semiconductors with heavy atoms, none an oxide, G₀W₀ from r²SCAN missed the measured band gap by 0.2 eV on average without spin–orbit coupling, and by 0.13 with it."}, "notes": ["For the gap with spin–orbit coupling, each band edge is moved as the coupling moves it in r²SCAN.", "Excitons absorb light below this gap: by some tens of meV in a covalent semiconductor, by up to several tenths of an eV in an oxide, and by 1 to 4 eV where molecular ions or separate groups, such as NO₂⁻ or VO₄³⁻, hold them.", "The DFT code gives the quasiparticle levels, and our own scripts extrapolate them in plane waves and k-points and interpolate them onto a denser mesh of k-points."], "values": {"band_gap_eV": 2.96, "gap_type": "direct", "valence_top_at": "Γ", "conduction_bottom_at": "Γ", "least_direct_gap_eV": 2.96, "numerical_error_eV": 0.06, "quasiparticle_weight_at_valence_top": 0.77, "quasiparticle_weight_at_conduction_bottom": 0.81, "gap_between_the_same_states_in_r²SCAN_eV": 2.01, "gap_between_the_same_states_with_bare_exchange_eV": 8.9, "band_gap_with_spin_orbit_eV": 2.95, "least_direct_gap_with_spin_orbit_eV": 2.95}, "measured": ["Measured on Zn5In2S8 (hexagonal): band gap 2.84 eV.", "Measured on Zn5In2S8 (P3m1): band gap 2.88 eV (powder, diffuse reflectance)."], "structure": {"cell": {"a": 7.689, "c": 10.97}, "sites": [["Zn", "2a", 0, 0, 0], ["Zn", "8h", 0.2386, 0.7386, 0.25], ["In", "4f", 0, 0.5, 0.0112], ["S", "8i", 0.2282, 0, 0.6255], ["S", "8i", 0.2428, 0, 0.1299]], "relaxed_in": "r²SCAN", "starting_structure": "a calculated one, made by putting other elements into a structure from the Materials Project or the Crystallography Open Database and relaxing it with the learned potential PET-OMat"}, "ground_state": {"method": "r²SCAN", "program": "dft", "energy_above_hull_meV_per_atom": 27, "band_gap_eV": 2.01, "magnetic_order": "none"}, "notes_on_the_results": {"notes": ["On 32 k-points, with the screening and the empty bands cut off at 100 eV, G₀W₀'s gap is an unconverged 2.90 eV. Extrapolating the mesh, from 16 and 32 points, changes that by 0.00 eV. Extrapolating the basis, by runs with harder PAW files and cutoffs of up to 260 eV on a coarser mesh, and by a remainder that is fitted to higher cutoffs in small cells, changes it by +0.06 eV. The numerical error is about ±0.06 eV, mostly from the basis.", "Spin–orbit coupling changes r²SCAN's gap by under 0.02 eV."]}, "run_times": {"this_property": ["G₀W₀@r²SCAN quasiparticle energies with their ground state, 5 runs (15 atoms): from 15 s (1 k-point, 803 bands, 100 eV screening cutoff) to 55 s (16 k-points, 803 bands, 100 eV screening cutoff) on 4 vCPUs (Intel Xeon), summing to 2.7 min.", "G₀W₀@r²SCAN quasiparticle energies with their ground state, 2 runs (15 atoms): 40 s (1 k-point, 3,182 bands, 260 eV screening cutoff) and 65 s (32 k-points, 803 bands, 100 eV screening cutoff) on 16 vCPUs (Intel Xeon).", "r²SCAN single point with band energies, 2 runs (15 atoms, 3×3×3 k-mesh, bands at 2 k-points): 8 s each on 4 vCPUs (Intel Xeon).", "r²SCAN+SOC single point with band energies (15 atoms, 3×3×3 k-mesh, with a search for the band edges over many further k-points): 19 s on 16 vCPUs (Intel Xeon).", "Together these used 45 vCPU-minutes."]}}